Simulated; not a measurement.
{"formula": "Gd2CuO4", "space_group": "I4/mmm", "property": "vacancy", "of": {"defect": "Cu vacancy", "charge": 0}, "method": {"name": "r²SCAN supercell, relaxed in a fixed cell", "program": "dft", "known_error": "In 25 pure metals the vacancy's energy was 0.3 eV from the measured one on average and up to 1.1 eV off, and five vacancies other than O's in compounds with a gap were 0.2 to 1.1 eV too low; no alloy or metallic compound was checked, and of magnetic compounds only two oxides, whose O vacancies were 0.3 and 0.9 eV too high."}, "notes": ["It is in an antiferromagnetic supercell of 84 atoms that repeats every 11.0 Å.", "In the compound the chemical potential of Cu is at most its element's, and wherever it is lower, the vacancy costs less by as much.", "Only the neutral defect was calculated, though in a crystal with a gap a charged one may cost less.", "The remaining notes are on the crystal's structure and ground state.", "r²SCAN can choose the wrong magnetic order, or give one to a crystal that really has none."], "caution": "Some of these results are doubtful; see the notes after them.", "structure": {"cell": {"a": 3.88, "c": 11.863}, "sites": [["Gd", "4e", 0, 0, 0.35], ["Cu", "2a", 0, 0, 0], ["O", "4c", 0, 0.5, 0], ["O", "4d", 0, 0.5, 0.25]], "relaxed_in": "r²SCAN", "starting_structure": "a calculated one from the Materials Project"}, "values": {"formation_energy_with_its_atom_put_in_its_element_eV": 1.77, "the_same_with_no_atom_moved_eV": 2.84, "element_as": "fcc Cu (space group Fm-3m)", "change_of_net_moment_muB": null}, "ground_state": {"method": "r²SCAN", "program": "dft", "energy_above_hull_meV_per_atom": 3, "magnetic_order": "antiferromagnetic"}, "notes_on_the_results": {"notes": ["Relaxing moves the nearest atoms: 4 O by 0.18 Å outwards.", "It has a net moment of 0.50 μB. This cell's electrons don't divide between the spins in whole numbers, as a lone defect's would, so its moment is unsure. The crystal's gap in r²SCAN is 0.31 eV, and the vacancy leaves 2.0 empty states in it, about 0.1 eV above the valence band (from −0.5 to 0.4 eV in this cell).", "Many real oxides, nitrides and halides trap a hole on one or two anions beside a cation's vacancy, and a functional without exact exchange tends to spread it. So such a vacancy's empty levels may lie much deeper in the gap, and nothing here shows that it is a shallow acceptor.", "A learned potential (PET-OMat) finds the crystal itself ready to distort, which may be its own error, so DFT started from the undistorted crystal. There was no general search for other minima, and one may be lower. Two further starting structures for DFT had a new bond between two of the vacancy's anions. Those gave no clearly lower form. Also relaxed: the same site from a starting structure with bonded anions, 3.72 eV higher (its largest move is O's 1.26 Å, its shortest new contact is O–O at 1.36 Å and its highest filled level lies about 0.3 eV above the valence band).", "The remaining notes are on the crystal's structure and ground state.", "Without a U, the gap in r²SCAN of a compound with moments on an open d shell can be several times too narrow."]}, "run_times": {"this_property": ["The learned potential PET-OMat, relaxations of a supercell with a vacancy (83 atoms, 1 defect position): 40 s on 16 vCPUs (AMD EPYC).", "r²SCAN relaxation in a fixed cell, 4 runs (16 k-points, spin-polarised): from 79 s (84 atoms, 5 steps) to 6.1 min (83 atoms, 9 steps) on 16 vCPUs (AMD EPYC), summing to 13 min.", "r²SCAN single point, 6 runs (spin-polarised): from 13 s (14 atoms, 288 k-points) to 3.0 min (83 atoms, 16 k-points) on 16 vCPUs (AMD EPYC), summing to 11 min.", "r²SCAN single point (14 atoms, 96 k-points, spin-polarised): 10 s on 4 vCPUs (AMD EPYC).", "Together these used 6.4 vCPU-hours.", "Its runs, timed or not, include those on the perfect crystal, but not any shared ones behind its element's energy."]}}